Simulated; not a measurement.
{"formula": "Ba2Sr2Y2Cu6O13", "space_group": "Fmm2", "property": "magnetic ground state among collinear orders", "method": {"name": "r²SCAN+U (U = 3 eV on Cu)", "program": "dft", "known_error": "It can choose the wrong order, or give one to a crystal that really has none, and on three antiferromagnets of divalent Cu in our tests, r²SCAN with a U made the strongest coupling 1.3 to 1.9 times the measured one. Its competing phases and elements may have used any of our builds. Put on one zero, their energies agreed within 0.13 meV per atom in nine of ten, but about one magnetic run in fifty ended in another state."}, "notes": ["The moments are spins alone, and a site's is that within a sphere whose radius is about 0.4 of its atom's shortest bond.", "A label such as Cu1 counts that element's sites, in the structure's order.", "In our tests on ten oxides and oxychlorides of divalent Cu, the gap in r²SCAN with a U missed measured ones by 0.4 eV on average, and was from 1.0 too narrow to 0.4 too wide."], "caution": "Some of these results are doubtful; see the notes after them.", "structure": {"cell": {"a": 7.6, "b": 7.775, "c": 23.211}, "sites": [["Ba", "8d", 0.2432, 0, 0], ["Sr", "8d", 0.2447, 0, 0.1943], ["Y", "8d", 0.2498, 0, 0.8434], ["Cu", "8c", 0, 0.2397, 0.0988], ["Cu", "8c", 0, 0.2481, 0.7716], ["Cu", "8c", 0, 0.2489, 0.4138], ["O", "4a", 0, 0, 0.1096], ["O", "4a", 0, 0, 0.2781], ["O", "4a", 0, 0, 0.404], ["O", "4a", 0, 0, 0.7844], ["O", "4a", 0, 0, 0.9074], ["O", "8b", 0.25, 0.25, 0.2815], ["O", "8b", 0.25, 0.25, 0.4047], ["O", "8c", 0, 0.211, 0.6749], ["O", "8c", 0, 0.2329, 0.5208]], "relaxed_in": "r²SCAN+U (U = 3 eV on Cu)", "starting_structure": "a calculated one from the Materials Project"}, "values": {"magnetic_order": "antiferromagnetic", "kind_of_order_is_decided_in_this_method": true, "net_moment_μB_per_formula_unit": 0.0, "site_moments_μB": {"Cu1": [0.41, -0.41], "Cu2": [0.6, -0.6], "Cu3": [0.59, -0.59], "O8": [0.05, -0.05], "O9": [0.05, -0.05]}, "list_of_orders": [{"order": "the ground state's order (spins opposed in all of the Cu2–Cu3 pairs at 3.42 Å, all of the Cu1–Cu1 pairs at 3.79 Å, all of the Cu2–Cu2 pairs at 3.79 Å, all of the Cu3–Cu3 pairs at 3.79 Å, all of the Cu1–Cu1 pairs at 3.83 Å, none of the Cu1–Cu2 pairs at 3.96 Å and none of the Cu1–Cu3 pairs at 4.20 Å)", "energy_meV_per_magnetic_atom": -104}, {"order": "spins opposed in all of the Cu2–Cu3 pairs at 3.42 Å, all of the Cu1–Cu1 pairs at 3.79 Å, all of the Cu2–Cu2 pairs at 3.79 Å, all of the Cu3–Cu3 pairs at 3.79 Å, all of the Cu1–Cu1 pairs at 3.83 Å, none of the Cu1–Cu2 pairs at 3.96 Å and all of the Cu1–Cu3 pairs at 4.20 Å", "energy_meV_per_magnetic_atom": -103}, {"order": "spins opposed in all of the Cu2–Cu3 pairs at 3.42 Å, all of the Cu1–Cu1 pairs at 3.79 Å, all of the Cu2–Cu2 pairs at 3.79 Å, all of the Cu3–Cu3 pairs at 3.79 Å, all of the Cu1–Cu1 pairs at 3.83 Å, all of the Cu1–Cu2 pairs at 3.96 Å and none of the Cu1–Cu3 pairs at 4.20 Å", "energy_meV_per_magnetic_atom": -103}, {"order": "spins opposed in all of the Cu2–Cu3 pairs at 3.42 Å, all of the Cu1–Cu1 pairs at 3.79 Å, all of the Cu2–Cu2 pairs at 3.79 Å, all of the Cu3–Cu3 pairs at 3.79 Å, all of the Cu1–Cu1 pairs at 3.83 Å, all of the Cu1–Cu2 pairs at 3.96 Å and all of the Cu1–Cu3 pairs at 4.20 Å", "energy_meV_per_magnetic_atom": -102}, {"order": "parallel spins (0.6 μB on only 2/3 of the Cu)", "energy_meV_per_magnetic_atom": 0}]}, "ground_state": {"method": "r²SCAN+U", "program": "dft", "energy_above_hull_meV_per_atom": 36}, "notes_on_the_results": {"notes": ["By their coarse meshes of k-points, the list's energies can be several meV off.", "Spins are opposed in all of the Cu2–Cu3 pairs at 3.30 Å and in all of the Cu1–Cu1 pairs at 3.73 Å. The pairs that O bridges at over 140° are Cu–O–Cu at 3.73 to 3.92 Å (162 to 171°), all opposed; and Cu–O–Cu at 4.01 Å (160°) and 4.30 Å (170°), all parallel.", "This is the lowest state found from 46 collinear starts. The list's distances and energies, per Cu, are from rougher runs with fewer k-points, on the structure relaxed from parallel spins. With the two compared states relaxed and with the full k-points, this state lies 125 meV per Cu below parallel spins. The list leaves out further states, from −100 up. In the list, the state at 0 is a metal.", "The electrons with a U may settle in several states, and this is the lowest that a search found in this cell."]}}